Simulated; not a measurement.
{"formula": "Be2Si2As3P", "space_group": "C2", "property": "lattice thermal conductivity", "of": {"temperature_K": 300}, "method": {"name": "the phonons' Boltzmann equation with three-phonon, four-phonon and isotope scattering, and wave-like tunnelling between branches, on forces from r²SCAN", "program": "The DFT code, phono3py 4.13 and FourPhonon 1.3, with our own scripts for the force constants", "known_error": "In our test of r²SCAN near 300 K on 44 crystals that are bonded in three dimensions, it lay typically 13% above single crystals' measured values and 50% above polycrystals', and one in ten was off by a factor of 2."}, "notes": ["As and P are ordered here on sites with like surroundings, over which a real sample may mix them at random. The conductivity is the ordered model's. Scattering by disorder is left out, so the disordered alloy's may be several times lower, above all where it mixes unlike masses.", "The conductivity is a mean over directions, for the perfect lattice as it is at 0 K, whether or not that survives to this temperature.", "The force constants were fitted to the forces in 178 randomly displaced supercells, with Born charges found by perturbation theory with r²SCAN.", "The strongest bonds set the cubic forces' share, which says little of a loosely held atom.", "The carriers' medians are weighted by the heat that each mode carries, and that of the free path needn't be the product of the other two. These medians follow whichever modes still carry the heat, so more scattering can raise them.", "Branches are counted from the lowest at each wavevector.", "The phonons' mesh has 1,210 wavevectors, and a listed mode's share of the heat is that of all its equivalent wavevectors together. The modes nearest Γ also stand for the longer waves that the mesh misses, so their shares, and those of the lowest frequencies, depend on the mesh.", "The grains' walls are taken to scatter every phonon.", "An element's sites are numbered in the order in which the structure lists them.", "Wavevectors q are in the reciprocal axes of the conventional cell.", "The remaining notes are on the crystal's structure and ground state.", "The gap in r²SCAN is typically 20 to 30% too narrow, by our tests."], "values": {"conductivity_W_per_m_K": 91, "conductivity_by_axis_W_per_m_K": {"a": 93, "b": 91, "c": 89}, "isotopically_pure_conductivity_W_per_m_K": 92, "conductivity_in_100_nm_grains_W_per_m_K": 20, "frequency_below_which_heat_is_carried_in_100_nm_grains_cm-1": {"50%": 108, "90%": 174}, "percent_of_heat_by_the_lowest_three_branches_in_100_nm_grains": 63, "lattice_thermal_diffusivity_mm2_per_s": 50, "isochoric_heat_capacity_MJ_per_m3_K": 1.81, "heat_carriers": {"median_free_path_nm": 610, "median_speed_km_per_s": 3.5, "median_lifetime_ps": 160, "percent_of_heat_capacity_that_carries_half_the_heat": 1.8}, "frequency_below_which_heat_is_carried_cm-1": {"50%": 79, "90%": 139}, "percent_of_heat_by_frequency_cm-1": {"0 to 40": 14, "40 to 60": 15, "60 to 80": 22, "80 to 100": 22, "100 to 120": 13, "120 to 140": 4, "140 to 160": 3, "160 to 180": 5, "over 180": 2}, "percent_of_heat_by_branch": {"1": 38, "2": 31, "3": 18, "4": 1, "5": 2, "6": 2, "7 to 24": 7}, "modes_that_carry_the_most_heat": [{"branch": 3, "at": "q = (0, 1/11, 0)", "equivalent_wavevectors": 2, "frequency_cm-1": 37, "speed_km_per_s": 6.3, "lifetime_ps": 630, "percent_of_heat": 2.3}, {"branch": 3, "at": "q = (1/5, 0, 0)", "equivalent_wavevectors": 2, "frequency_cm-1": 41, "speed_km_per_s": 6.4, "lifetime_ps": 470, "percent_of_heat": 1.8}, {"branch": 1, "at": "q = (1/5, 1/11, 0)", "equivalent_wavevectors": 4, "frequency_cm-1": 31, "speed_km_per_s": 3.5, "lifetime_ps": 870, "percent_of_heat": 1.7}, {"branch": 1, "at": "q = (0, 1/11, 1/11)", "equivalent_wavevectors": 4, "frequency_cm-1": 32, "speed_km_per_s": 3.6, "lifetime_ps": 780, "percent_of_heat": 1.6}, {"branch": 3, "at": "q = (0, 1/11, 1/11)", "equivalent_wavevectors": 4, "frequency_cm-1": 60, "speed_km_per_s": 6.8, "lifetime_ps": 160, "percent_of_heat": 1.2}, {"branch": 3, "at": "q = (1/5, 1/11, 0)", "equivalent_wavevectors": 4, "frequency_cm-1": 59, "speed_km_per_s": 6.6, "lifetime_ps": 160, "percent_of_heat": 1.1}, {"branch": 1, "at": "q = (0, 0, 1/11)", "equivalent_wavevectors": 2, "frequency_cm-1": 25, "speed_km_per_s": 4.3, "lifetime_ps": 600, "percent_of_heat": 1.0}, {"branch": 1, "at": "q = (1/5, 1/11, −1/11)", "equivalent_wavevectors": 4, "frequency_cm-1": 33, "speed_km_per_s": 3.6, "lifetime_ps": 500, "percent_of_heat": 1.0}], "heat_capacity_weighted_anharmonic_linewidth_percent_of_frequency": 0.28, "cubic_forces_at_classical_thermal_displacements_percent_of_harmonic": 15, "four_phonon_percent_of_heat_carrying_phonons_scattering": 7, "tunnelling_percent_of_conductivity": 0}, "structure": {"cell": {"a": 11.766, "b": 5.283, "c": 5.275, "beta": 116.52}, "sites": [["Be", "4c", 0.1219, 0, 0.8638], ["Si", "4c", 0.1232, 0.5138, 0.379], ["As", "2a", 0, 0.2419, 0], ["As", "4c", 0.25, 0.2577, 0.7682], ["P", "2b", 0, 0.7697, 0.5]], "relaxed_in": "r²SCAN", "starting_structure": "a calculated one from the Open Quantum Materials Database"}, "ground_state": {"method": "r²SCAN", "program": "dft", "energy_above_hull_meV_per_atom": 4, "magnetic_order": "none"}, "notes_on_the_results": {"notes": ["The conductivity would be 8% higher without four-phonon scattering, and unchanged in the relaxation-time approximation.", "Our own correction for the longest sound waves, which phono3py's mesh samples poorly, gives 9% of the conductivity.", "By the fitted force constants, the lowest optical mode at Γ is 138 cm⁻¹, moving the atoms mostly along b, with 77% of its kinetic energy on As (40% on As1 and 37% on As2) and 13% on Si; and the lowest mode of the waves that double the cell, at q = (1/2, 1/2, 1/2), is 97 cm⁻¹, with 82% of its kinetic energy on As (81% on As2) and 13% on Si.", "A separate calculation of its harmonic spectrum, by frozen waves, found no imaginary mode at its own wavevectors."]}, "run_times": {"this_property": ["Drawing of randomly displaced supercells: 1 s on 4 vCPUs (AMD EPYC).", "r²SCAN single point, 114 runs: from 11 s (24 atoms, 12 k-points) to 30 s (40 atoms, 9 k-points) on 4 vCPUs (AMD EPYC), summing to 38 min.", "r²SCAN single point, 68 runs: from 8 s (32 atoms, 16 k-points) to 19 s (40 atoms, 3×3×3 k-mesh) on 16 vCPUs (AMD EPYC), summing to 13 min.", "r²SCAN DFPT permittivity and Born charges with their ground state (8 atoms, 147 k-points, 9×9×9 k-mesh for the density and further k-points of its own for the field's response): 72 s on 16 vCPUs (AMD EPYC).", "phono3py and FourPhonon, phonon Boltzmann transport with three-phonon scattering and randomly sampled four-phonon processes, after a fit of force constants to given forces (8 atoms, 1,210 three-phonon q-points): 5.0 min on 16 vCPUs (AMD EPYC).", "Together these used 7.5 vCPU-hours."]}}